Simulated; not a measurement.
{"formula": "PrNiIn", "space_group": "P-62m", "property": "electric field gradients and quadrupole couplings", "method": {"name": "r²SCAN", "program": "our DFT code", "known_error": "In our tests on 74 crystals, 83 quadrupole couplings of various elements lay typically 10% from the measured ones, and within 25% four times in five, though small ones can be far off."}, "notes": ["The gradients are for atoms at rest. Vzz is the tensor's principal value of largest size. A coupling is the size of eQVzz/h, for the isotope's tabulated quadrupole moment Q (Stone, IAEA, INDC(NDS)-0833, 2021). A site's number counts its element's sites in the structure's order.", "Spin–orbit coupling is left out, which can move the gradients at and beside In. In our tests it moved some heavy elements' by next to nothing, and Bi's in Bi₂Se₃ by over half.", "In our tests on five metals of lanthanides with 4f in the core, each relaxed in both codes, our DFT code's and VASP's gradients at atoms other than the lanthanide and Pt differed by up to a quarter, and small ones and their asymmetries by more.", "Any hyperfine field from the 4f moments of Pr is left out.", "The remaining notes are on the crystal's structure and ground state.", "Pr is calculated as trivalent, with its 4f electrons held in the core, so their moment and levels are left out. Its PAW file is pslibrary's, regenerated with an added f projector that was set by agreement with VASP."], "caution": "Some of these results are doubtful; see the notes after them.", "structure": {"cell": {"a": 7.532, "c": 3.99}, "sites": [["Pr", "3f", 0.4154, 0, 0], ["Ni", "1a", 0, 0, 0], ["Ni", "2d", "1/3", "2/3", 0.5], ["In", "3g", 0.7562, 0, 0.5]], "relaxed_in": "r²SCAN", "starting_structure": "a calculated one from the Materials Project"}, "values": {"sites": {"Pr": {"Vzz_1e21_V_per_m2": null}, "Ni1": {"Vzz_1e21_V_per_m2": 2.65, "asymmetry": 0.0, "isotope": "61Ni", "quadrupole_coupling_size_MHz": 10.4, "highest_NQR_line_MHz": 5.2}, "Ni2": {"Vzz_1e21_V_per_m2": 7.43, "asymmetry": 0.0, "isotope": "61Ni", "quadrupole_coupling_size_MHz": 29.1, "highest_NQR_line_MHz": 14.6}, "In": {"Vzz_1e21_V_per_m2": 1.67, "asymmetry": 0.82, "Vzz_axis": "at right angles to c", "isotope": "115In", "quadrupole_coupling_size_MHz": 31.2, "highest_NQR_line_MHz": 4.9}}}, "ground_state": {"method": "r²SCAN", "program": "our DFT code", "energy_above_hull_meV_per_atom": 7, "magnetic_order_without_4f_moments": "none"}, "notes_on_the_results": {"notes": ["In 10²¹ V/m², Vzz comes out as +4.86 (asymmetry 0.40) at Pr. That isn't given as a value, since the 4f electrons are frozen as a round shell, which leaves out their own gradient.", "At In, a coarser mesh of k-points changes the gradient by 13%.", "By Löwdin's projections, In's p orbital along the axis of Vzz holds 0.76 electrons, and the two across it 0.81 each on average. These counts move charge from anions to cations, so they compare only between sites with like neighbours, and to about 0.03 electron. In our tests an imbalance of under 0.2 electron followed the gradient poorly.", "The gradient at Ni1 and Ni2 is less sure than the known error says. In our repeats of gradients over 0.3 × 10²¹ V/m² that passed our other checks, our DFT code's and VASP's sizes differed by over a quarter at 17 of 48 sites of Ni and 12 of 44 of Ir, against 4% of all others.", "At Ni1 and Ni2, a coarser mesh of k-points may change the gradient by up to a quarter, or by 0.04 × 10²¹ V/m² where it is small.", "Where the asymmetry is near 1, Vzz's sign and axis say little.", "The remaining notes are on the crystal's structure and ground state.", "Learned potentials relaxed some other structures of this formula and put them higher, and DFT didn't calculate them, so one may still be lower."]}, "run_times": {"this_property": ["Our DFT code, r²SCAN single point with electric field gradients (9 atoms, 2,541 k-points): 26 s on 16 vCPUs (AMD EPYC).", "Our DFT code, r²SCAN single point with electric field gradients (9 atoms, 1,296 k-points): 61 s on 4 vCPUs (AMD EPYC).", "Our DFT code, r²SCAN single point (9 atoms, 637 k-points): 49 s on 4 vCPUs (AMD EPYC).", "Together these used 14 vCPU-minutes."]}}